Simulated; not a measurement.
{"formula": "SrPtAuBi2", "space_group": "P2_1/m", "property": "optical response and colour of a metal", "method": {"name": "r²SCAN+rVV10", "program": "dft", "known_error": "In our tests on 21 metals, its reflectance near 633 nm missed the measured one by 4 percentage points in the median, but by 19 to 28 in copper, TiN and AuAl₂, and in an earlier test by 38 in VN."}, "notes": ["The spectrum is that of independent particles, without local fields or spin–orbit coupling. The free electrons' damping isn't calculated, but taken as 0.1 eV. The transitions between bands are smeared by 0.1 eV, and their lifetimes, which would smooth peaks and dips, are left out.", "A reflectance is a flat surface's at normal incidence, and the colour is that of its mirror reflection in daylight. They and ε are means over polarisations. The film is free-standing and has that mean ε, and the sunlight is AM1.5G. The sphere is far smaller than the wavelength, and a value for a range is a mean over photon energy.", "r²SCAN+rVV10 puts the filled d bands of Au too high, so any transitions from them begin too low, in a true metal by some tenths of an eV.", "The lowest plasmon is taken as the first energy at which ε₁ rises through zero with an ε₂ under 2, or under 5 if that zero is sharp. The strongest peak of energy loss can lie far higher. Over 8 eV ε₁ often grazes zero, so the plasmon can be many eV wide, and another zero could have counted. Its energy hasn't been tested against measurement."], "structure": {"cell": {"a": 4.983, "b": 4.782, "c": 11.008, "beta": 92.09}, "sites": [["Sr", "2e", 0.2112, 0.25, 0.2483], ["Pt", "2e", 0.2524, 0.25, 0.6227], ["Au", "2e", 0.8287, 0.25, 0.9993], ["Bi", "2e", 0.3209, 0.25, 0.8663], ["Bi", "2e", 0.7466, 0.25, 0.5044]], "relaxed_in": "r²SCAN+rVV10", "starting_structure": "a calculated one from the Open Quantum Materials Database"}, "values": {"unscreened_plasma_energy_of_free_electrons_eV": 3.36, "least_unscreened_plasma_energy_over_polarisations_eV": 2.41, "polarisation_of_plasmon_and_onset": "in the direction in which the crystal conducts best", "lowest_plasmon_eV": 11.45, "interband_onset_eV": null, "reflectance_percent": {"450 nm": 47, "550 nm": 46, "633 nm": 51, "650 nm": 52}, "permittivity_at_633_nm": {"ε1": -1.1, "ε2": 16}, "interband_ε2": {"0.5 eV": 65, "0.75 eV": 42, "1 eV": 30, "1.25 eV": 22, "1.5 eV": 20, "2 eV": 15, "3 eV": 13, "5 eV": 7.1}, "plasmonic_quality_−ε1/ε2_at_633_nm": 0.07, "colour_CIELAB": {"L*": 74, "a*": 3, "b*": 0, "C*": 3}, "sunlight_absorbed_by_an_opaque_piece_percent": 45, "daylight_through_a_10_nm_film_percent": 31, "width_of_hyperbolic_range_eV": 0.0, "absorption_of_a_small_sphere_in_water_um2_per_um3": {"400 to 700 nm": 17, "700 to 1350 nm": 6.5}, "mean_interband_ε2_from_800_to_2500_nm": 33}, "ground_state": {"method": "r²SCAN+rVV10", "program": "dft", "energy_above_hull_meV_per_atom": 47, "magnetic_order": "none"}, "notes_on_the_results": {"notes": ["The free electrons' plasma energy is 3.36 eV (4.1 along b, 3.3 along a and 2.4 along c). The plasmon is given for light polarised in the direction in which the crystal conducts best. That polarisation's ε₁ first rises through zero at 1.31 eV, but with an ε₂ of 17 that is too damped to count as a plasmon. The lowest zero that is sharp, or has little loss, is the plasmon at 11.45 eV.", "For light polarised in the direction in which the crystal conducts best, the ε₂ of the transitions between bands is already over 1 at 0.3 eV, the lowest energy that is looked at, so no onset is given. A clear window, in which it stays under 1 just above the plasmon, is looked for only where the plasmon lies under 5 eV.", "At 633 nm, by axis, ε is −2.1 + 15i along a, −2.0 + 13i along b and 0.78 + 19i along c.", "The absorption of a small sphere of it in water has no strong, clear peak between 0.5 and 5 eV, but rises to 69 μm² per μm³ by 5 eV. The sphere's plasmon needs ε₁ near −3.5 and a small ε₂.", "From 1.05 eV to 2.31 eV, ε₁ is negative for one polarisation and positive for another, and that is the widest of several such stretches. But to count as hyperbolic it has to be larger in size than ε₂ in both, and no such range is 0.05 eV wide. Within that stretch it comes nearest at 1.24 eV, where ε is −14 + 27i at 3° from a and 6.0 + 25i nearly perpendicular to the ab plane."]}, "run_times": {"this_property": ["r²SCAN+rVV10 single point with independent-particle optics (10 atoms, 240 k-points, 120-point k-mesh for the optics, 171 bands, k·p interpolation between the k-points): 56 s on 16 vCPUs (AMD EPYC)."]}}